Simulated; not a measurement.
{"material": "amorphous SiO₂/largely crystalline HfO₂ with an oxide layer of 75% Dy and 25% Zr", "family": "dipole layers between amorphous silica and largely crystalline hafnia", "design": {"dopant": "Dy", "codopant": "Zr", "share": 25}, "added_cations_1e14_per_cm2": {"Dy": 5.44, "Zr": 1.81}, "method": "Learned potentials made this structure. NEP89 quenched the two films, and PET-MAD relaxed them, and then, with every mass set to 25 u, melted the middle of the stack at 5000 K, held it at 3200 K for 4.5 ps, cooled it to 1400 K in 9 ps and then to 100 K, and relaxed it. r²SCAN in our DFT code at 500 eV (PAW, Γ point, dipole correction) then relaxed it for up to 12 steps, towards 0.12 eV/Å. Atoms tagged 0 stayed where the potentials put them, and those tagged 2 moved as one body. The undoped stacks' and crystalline oxides' values were calculated beforehand in our DFT code, with the same PAW files. A threshold shift is the vacuum step of a blank, which is the same stack with a layer of HfO₂, less this stack's. The learned potential is poor for open 4f shells, so it melted Y in place of Dy, and only the DFT relaxation tells the two apart. There Dy is trivalent, with its 4f electrons held in the core, so their levels are left out of the gap.", "check_against_measurements": "This method missed its check: for six elements, differences between mean shifts were 0.32 V off, where 0.25 was allowed and predicting no change gives 0.44. That supports a large change's direction, and not its size. The other quantities are unchecked. Measured with Dy alone, in other stacks: about −0.25 V from a 1 nm cap, of which an unknown share reached the interface (Van Elshocht et al., Journal of Vacuum Science and Technology B 27, 209, 2009). No measured shift was compared for Zr.", "limits": "There is no silicon channel, gate metal or fixed charge, and the layer was put at the interface by hand. The potentials have no explicit long-range electrostatics. PET-MAD's energies favour large dipoles more than r²SCAN's do, so it probably exaggerates differences between layers. The slab's free faces can set its gap. The melt's height is fixed by an assumed volume for each oxide, which the added thickness mostly repeats.", "note": "This is one small glass. Its step scatters from glass to glass by 0.6 to 1.2 V, depending on the layer, so only the mean of many is a prediction. A state's shares are as our DFT code divides it among the atoms, and another division would give other shares.", "caution": "Some of these results are doubtful; see the notes after them.", "zero_of_the_shifts": "The blank only adds HfO₂ to HfO₂, which should shift nothing, yet its vacuum step lies 0.26 ± 0.05 V from that of the stack with no layer, for an unknown cause. So the zero of these shifts is unsure by about that much, and those from the blank were mostly more negative than the measured ones.", "threshold_shift_of_all_cells_V": {"mean": -0.361, "standard_error": 0.074, "cells": 127, "mean_from_the_stack_with_no_layer": -0.1}, "r2SCAN": {"vacuum_step_hafnia_less_silica_eV": -1.935, "slab_gap_eV": 3.895, "highest_filled_state_shares": {"O": 0.95, "Si": 0.02, "Hf": 0.01, "Dy": 0.02, "Zr": 0.0}, "lowest_empty_state_shares": {"O": 0.45, "Si": 0.0, "Hf": 0.54, "Dy": 0.01, "Zr": 0.01}, "threshold_shift_V": 0.159, "largest_force_left_eV_per_angstrom": 0.091, "dopants": {"Dy": {"effective_coordination_number": 5.33, "oxygen_bond_angstrom": 2.264, "share_of_its_oxygens_on_Si": 0.41, "share_of_its_oxygens_on_Hf": 0.59}, "Zr": {"effective_coordination_number": 4.44, "oxygen_bond_angstrom": 2.037, "share_of_its_oxygens_on_Si": 0.56, "share_of_its_oxygens_on_Hf": 0.22}}, "Si_O_Si_bridges": 40, "oxygens_on_one_Si": 16, "O_O_bonds": 0}, "structure_from_the_learned_potentials": {"cell_angstrom": [10.5, 10.5, 30.0], "elements": "O O Si O Si Si Si O O O O Si O O O O O O O Si O Si O Si O Si Si O O Si O Si O O O O O Si O O Si O Si Si O O Si O O O O Si Si O O O Si O Si O O O O O O O O Si O Si Si O O O O O Hf O O Hf Hf Hf O O Hf O O O O O Hf O O Hf Hf Hf Hf O O O O O Hf O Hf O O O Hf O O O O O O O Hf Hf Hf Hf Hf O Hf Hf O O O O O O Hf O O Hf O O O Hf O O Hf O O O O O Dy O Dy Dy O O Dy O O Dy O O O Zr Zr Dy O O O", "tags": "101011100100100101101010100100100100001110111010000001001110011101100010112121111111211222211212121111211221211222221111112121111111211112211111111111111111111111111", "positions_angstrom": [[3.564, 1.374, 10.174], [4.858, 1.587, 7.809], [5.098, 6.988, 9.661], [4.294, 5.002, 6.888], [0.832, 4.335, 11.34], [10.042, 4.114, 15.556], [1.895, 9.873, 16.883], [9.667, 4.363, 6.292], [8.791, 8.791, 8.435], [10.342, 3.736, 10.176], [9.619, 6.216, 7.955], [8.195, 3.984, 6.913], [4.362, 6.339, 10.935], [8.882, 0.385, 5.341], [7.023, 5.058, 6.557], [8.073, 2.498, 10.936], [2.601, 3.229, 6.076], [2.159, 0.045, 11.989], [6.891, 0.025, 11.115], [2.325, 1.642, 6.177], [10.418, 5.432, 12.173], [7.65, 1.052, 6.187], [3.592, 3.013, 14.841], [9.894, 7.629, 8.692], [6.144, 8.097, 10.237], [5.708, 5.776, 7.144], [1.197, 8.036, 6.416], [8.63, 7.325, 12.545], [0.794, 8.129, 8.013], [0.125, 5.529, 6.862], [3.28, 9.405, 13.924], [8.999, 10.402, 8.441], [2.305, 1.253, 7.78], [3.008, 5.433, 12.987], [0.942, 1.291, 5.434], [7.701, 0.554, 7.739], [5.988, 5.991, 8.732], [3.509, 1.893, 8.687], [4.179, 1.487, 12.752], [6.18, 8.523, 12.925], [2.126, 9.093, 12.82], [0.524, 9.231, 5.563], [6.015, 9.187, 11.435], [3.669, 0.569, 11.538], [1.416, 3.143, 12.21], [8.339, 3.732, 8.51], [2.885, 6.248, 11.609], [3.242, 3.494, 8.696], [4.696, 9.592, 7.253], [5.389, 7.23, 6.483], [7.774, 2.646, 6.134], [4.857, 0.524, 6.552], [4.173, 8.086, 7.16], [8.272, 5.219, 10.791], [3.883, 7.493, 8.654], [3.593, 0.827, 5.568], [8.721, 3.784, 10.093], [5.872, 4.475, 13.92], [9.307, 6.371, 11.434], [1.544, 5.079, 7.522], [6.196, 0.616, 5.653], [8.924, 0.412, 12.589], [6.66, 6.61, 15.971], [9.956, 7.313, 10.272], [0.556, 6.672, 5.795], [9.236, 0.41, 9.94], [1.937, 5.348, 10.657], [10.387, 0.167, 5.921], [2.803, 8.039, 6.3], [2.924, 4.26, 7.291], [8.301, 0.872, 11.18], [10.269, 0.291, 7.531], [4.924, 2.741, 21.399], [5.007, 7.112, 18.48], [5.998, 4.475, 22.836], [8.436, 1.201, 18.024], [1.723, 6.221, 23.812], [4.91, 6.194, 21.391], [8.095, 9.784, 20.384], [1.489, 6.403, 20.015], [5.042, 8.913, 14.6], [3.546, 3.03, 16.975], [0.45, 5.489, 15.617], [8.379, 7.857, 21.879], [9.408, 0.973, 23.59], [7.217, 4.474, 18.249], [3.068, 9.527, 18.032], [5.996, 0.975, 22.843], [8.194, 2.722, 23.937], [3.052, 7.973, 23.774], [6.886, 6.227, 22.217], [3.598, 4.953, 16.551], [8.997, 6.917, 17.949], [1.723, 9.719, 23.816], [3.954, 7.931, 21.935], [6.886, 2.724, 22.218], [1.629, 2.593, 19.948], [8.192, 6.217, 23.933], [0.31, 8.314, 20.086], [5.888, 0.516, 18.471], [8.354, 1.127, 21.924], [2.987, 8.03, 20.088], [9.41, 4.473, 23.577], [7.453, 6.308, 20.135], [6.318, 2.552, 18.321], [3.048, 0.971, 23.763], [10.471, 2.715, 22.874], [1.518, 6.566, 18.055], [6.886, 9.725, 22.221], [8.365, 4.442, 21.787], [2.466, 6.329, 21.964], [8.191, 9.719, 23.943], [10.47, 6.22, 22.877], [10.47, 9.719, 22.885], [5.995, 7.975, 22.844], [0.683, 4.468, 24.65], [3.913, 4.471, 21.887], [3.945, 0.997, 21.899], [5.096, 9.217, 18.755], [8.71, 4.482, 19.713], [4.123, 5.09, 14.516], [7.132, 8.548, 18.408], [9.408, 7.973, 23.586], [8.815, 7.9, 19.846], [3.05, 4.475, 23.762], [10.09, 5.856, 20.094], [3.0, 0.961, 20.052], [2.568, 9.73, 21.95], [9.197, 10.484, 15.514], [2.397, 4.512, 20.208], [6.836, 6.498, 17.864], [5.096, 9.625, 21.001], [0.683, 0.973, 24.659], [8.993, 1.112, 19.978], [5.149, 9.062, 16.632], [4.218, 7.051, 14.939], [1.842, 2.554, 17.954], [1.722, 2.72, 23.81], [0.682, 7.967, 24.657], [7.45, 2.647, 20.15], [1.762, 9.762, 19.84], [0.44, 0.759, 20.385], [2.029, 0.648, 15.917], [2.485, 2.639, 21.947], [0.702, 10.196, 17.97], [5.609, 2.396, 16.43], [1.988, 1.877, 13.762], [0.449, 2.834, 15.031], [3.4, 7.106, 17.019], [10.406, 1.591, 16.813], [4.541, 3.182, 18.675], [9.661, 3.648, 17.066], [7.291, 10.215, 16.735], [8.753, 4.377, 14.644], [10.1, 2.999, 19.786], [5.675, 2.195, 14.233], [6.269, 0.091, 14.771], [1.59, 8.434, 16.183], [0.666, 9.125, 13.494], [10.473, 7.106, 16.556], [9.279, 9.338, 13.868], [7.618, 6.032, 14.148], [9.101, 7.736, 15.182], [4.481, 9.705, 11.321], [2.347, 7.765, 11.933]]}, "structure_after_r2SCAN": {"cell_angstrom": [10.5, 10.5, 30.0], "elements": "O O Si O Si Si Si O O O O Si O O O O O O O Si O Si O Si O Si Si O O Si O Si O O O O O Si O O Si O Si Si O O Si O O O O Si Si O O O Si O Si O O O O O O O O Si O Si Si O O O O O Hf O O Hf Hf Hf O O Hf O O O O O Hf O O Hf Hf Hf Hf O O O O O Hf O Hf O O O Hf O O O O O O O Hf Hf Hf Hf Hf O Hf Hf O O O O O O Hf O O Hf O O O Hf O O Hf O O O O O Dy O Dy Dy O O Dy O O Dy O O O Zr Zr Dy O O O", "tags": "101011100100100101101010100100100100001110111010000001001110011101100010112121111111211222211212121111211221211222221111112121111111211112211111111111111111111111111", "positions_angstrom": [[3.589, 1.346, 10.158], [4.858, 1.587, 7.809], [5.094, 6.988, 9.658], [4.294, 5.002, 6.888], [0.849, 4.358, 11.268], [9.83, 4.113, 15.359], [1.746, 9.902, 16.806], [9.667, 4.363, 6.292], [8.791, 8.791, 8.435], [10.329, 3.742, 10.147], [9.619, 6.216, 7.955], [8.195, 3.984, 6.913], [4.344, 6.359, 10.938], [8.882, 0.385, 5.341], [7.023, 5.058, 6.557], [8.047, 2.511, 10.914], [2.601, 3.229, 6.076], [2.097, 0.04, 11.914], [6.886, 0.021, 11.116], [2.325, 1.642, 6.177], [10.457, 5.444, 12.135], [7.65, 1.052, 6.187], [3.421, 3.072, 14.744], [9.894, 7.629, 8.692], [6.133, 8.1, 10.243], [5.708, 5.776, 7.144], [1.197, 8.036, 6.416], [8.633, 7.332, 12.521], [0.794, 8.129, 8.013], [0.125, 5.529, 6.862], [3.168, 9.418, 13.881], [8.999, 10.402, 8.441], [2.305, 1.253, 7.78], [2.865, 5.512, 12.933], [0.942, 1.291, 5.434], [7.701, 0.554, 7.739], [5.988, 5.991, 8.732], [3.509, 1.893, 8.687], [4.076, 1.493, 12.742], [6.196, 8.513, 12.935], [2.033, 9.099, 12.757], [0.524, 9.231, 5.563], [6.012, 9.187, 11.44], [3.626, 0.553, 11.526], [1.464, 3.162, 12.106], [8.339, 3.732, 8.51], [2.83, 6.292, 11.533], [3.242, 3.494, 8.696], [4.696, 9.592, 7.253], [5.389, 7.23, 6.483], [7.774, 2.646, 6.134], [4.857, 0.524, 6.552], [4.173, 8.086, 7.16], [8.273, 5.227, 10.8], [3.883, 7.493, 8.654], [3.593, 0.827, 5.568], [8.71, 3.795, 10.087], [5.698, 4.539, 13.84], [9.324, 6.371, 11.425], [1.544, 5.079, 7.522], [6.196, 0.616, 5.653], [8.913, 0.459, 12.571], [6.48, 6.605, 15.856], [9.965, 7.321, 10.27], [0.556, 6.672, 5.795], [9.231, 0.418, 9.938], [1.926, 5.38, 10.553], [10.387, 0.167, 5.921], [2.803, 8.039, 6.3], [2.924, 4.26, 7.291], [8.283, 0.893, 11.16], [10.269, 0.291, 7.531], [4.653, 2.786, 21.315], [4.822, 7.182, 18.38], [5.721, 4.517, 22.751], [8.304, 1.184, 17.942], [1.446, 6.263, 23.728], [4.637, 6.234, 21.308], [7.805, 9.828, 20.334], [1.221, 6.441, 19.939], [4.938, 8.936, 14.547], [3.301, 3.061, 16.867], [0.198, 5.515, 15.501], [8.11, 7.894, 21.801], [9.132, 1.015, 23.506], [6.98, 4.513, 18.171], [2.924, 9.544, 17.946], [5.72, 1.017, 22.758], [7.918, 2.764, 23.852], [2.776, 8.015, 23.689], [6.609, 6.269, 22.133], [3.381, 4.989, 16.487], [8.784, 6.864, 17.885], [1.447, 9.761, 23.732], [3.677, 7.971, 21.849], [6.61, 2.766, 22.133], [1.367, 2.638, 19.85], [7.916, 6.259, 23.848], [0.04, 8.378, 19.969], [5.743, 0.567, 18.351], [8.082, 1.179, 21.846], [2.686, 8.037, 20.013], [9.133, 4.515, 23.493], [7.18, 6.348, 20.057], [6.066, 2.611, 18.222], [2.772, 1.013, 23.679], [10.195, 2.757, 22.79], [1.275, 6.557, 17.98], [6.61, 9.767, 22.136], [8.085, 4.481, 21.714], [2.195, 6.359, 21.892], [7.915, 9.761, 23.859], [10.194, 6.262, 22.792], [10.194, 9.761, 22.801], [5.719, 8.017, 22.76], [0.407, 4.51, 24.566], [3.632, 4.515, 21.805], [3.668, 1.046, 21.819], [4.955, 9.275, 18.638], [8.446, 4.542, 19.662], [3.957, 5.142, 14.46], [6.996, 8.576, 18.297], [9.132, 8.015, 23.502], [8.559, 7.935, 19.772], [2.774, 4.517, 23.678], [9.818, 5.92, 20.073], [2.74, 1.006, 19.966], [2.302, 9.771, 21.868], [9.095, 10.513, 15.429], [2.14, 4.553, 20.132], [6.645, 6.525, 17.749], [4.833, 9.657, 20.891], [0.406, 1.015, 24.575], [8.746, 1.164, 19.898], [5.046, 9.122, 16.543], [4.052, 7.101, 14.908], [1.59, 2.619, 17.865], [1.446, 2.762, 23.726], [0.405, 8.009, 24.573], [7.19, 2.687, 20.058], [1.53, 9.799, 19.747], [0.186, 0.804, 20.284], [1.922, 0.694, 15.861], [2.211, 2.681, 21.866], [0.555, 10.243, 17.881], [5.387, 2.476, 16.343], [1.87, 1.872, 13.681], [0.304, 2.861, 14.885], [3.178, 7.131, 16.967], [10.231, 1.62, 16.695], [4.282, 3.193, 18.58], [9.368, 3.618, 16.833], [7.187, 10.233, 16.639], [8.582, 4.38, 14.386], [9.844, 3.068, 19.697], [5.54, 2.266, 14.174], [6.132, 0.158, 14.701], [1.405, 8.458, 16.126], [0.571, 9.108, 13.421], [10.266, 7.106, 16.493], [9.176, 9.331, 13.797], [7.427, 6.068, 14.003], [8.877, 7.809, 15.17], [4.476, 9.701, 11.374], [2.287, 7.812, 11.823]]}, "notes_on_the_results": {"known_limit": "Where our DFT code holds a lanthanide's 4f shell in the core, it uses pslibrary's PAW files with an added f projector. That projector was set by agreement with VASP, so a repeat in VASP isn't wholly independent. "}, "run_times": ["melt and quench of 2 cells with the learned potential PET-MAD, 64 runs (165 atoms): 3,005 to 5,240 s each on 4 vCPUs (AMD EPYC).", "r²SCAN relaxation in our DFT code, 128 runs (165 atoms): 149 to 958 s each on 16 vCPUs (AMD EPYC, Intel Xeon).", "HSE06 single point in our DFT code, 4 runs (165 atoms): 611 to 1,019 s each on 16 vCPUs (AMD EPYC, Intel Xeon)."]}